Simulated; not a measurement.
{"formula": "Fe3B7O13Cl", "space_group": "R3c", "property": "lattice thermal conductivity", "of": {"temperature_K": 600}, "method": {"name": "the phonons' Boltzmann equation with three-phonon, four-phonon and isotope scattering but none by spins, and wave-like tunnelling between branches, on forces from r²SCAN+U", "program": "The DFT code, phono3py 4.13 and FourPhonon 1.3, with our own scripts for the force constants", "known_error": "In our test of r²SCAN near 300 K on 44 crystals that are bonded in three dimensions, it lay typically 13% above single crystals' measured values and 50% above polycrystals', and one in ten was off by a factor of 2. None of those was a metal or a magnet, or held hydrogen."}, "notes": ["The conductivity is a mean over directions, for the perfect lattice as it is at 0 K, whether or not that survives to this temperature.", "The force constants were fitted to the forces in 48 randomly displaced supercells, with Born charges found by perturbation theory with PBEsol+U, on the crystal as relaxed in that, with a U of 3.5 eV on Fe.", "The forces are those of the antiferromagnetic state that was calculated, at 0 K. Heat that the spins carry is left out, and so is their scattering of phonons. That scattering would lower the lattice's part, above all where the spins are disordered. In our test at 300 K, MnF₂, MnO and MnTe, and NiO and Fe₂O₃ with a U, came out at 0.7 to 1.4 times their measured conductivities, but Cr₂O₃ at 3.4 times.", "The strongest bonds set the cubic forces' share, which says little of a loosely held atom.", "The carriers' medians are weighted by the heat that each mode carries, and that of the free path needn't be the product of the other two. These medians follow whichever modes still carry the heat, so more scattering can raise them.", "Branches are counted from the lowest at each wavevector.", "The phonons' mesh has 225 wavevectors, and a listed mode's share of the heat is that of all its equivalent wavevectors together. The modes nearest Γ also stand for the longer waves that the mesh misses, so their shares, and those of the lowest frequencies, depend on the mesh.", "Tunnelling between branches is in the conductivity, and is left out of the shares of the heat and of the medians.", "The heat capacity and the diffusivity too are the vibrations' alone.", "Wavevectors q are in the reciprocal axes of the conventional cell.", "The remaining notes are on the crystal's structure and ground state.", "In our tests on oxides, the gap in r²SCAN with a U missed measured ones by 0.5 eV on average, and was about as often too wide as too narrow.", "r²SCAN+U can choose the wrong magnetic order, or give one to a crystal that really has none.", "With a U, an order of the d orbitals can distort a crystal far more than it really does."], "caution": "The crystal's structure or ground state is in some doubt; see the notes after the results.", "values": {"conductivity_W_per_m_K": 5.2, "conductivity_by_axis_W_per_m_K": {"a": 5.0, "b": 5.0, "c": 5.7}, "isotopically_pure_conductivity_W_per_m_K": 5.3, "conductivity_in_100_nm_grains_W_per_m_K": 3.7, "conductivity_by_axis_within_one_100_nm_grain_W_per_m_K": {"a": 3.7, "b": 3.7, "c": 3.9}, "frequency_below_which_heat_is_carried_in_100_nm_grains_cm-1": {"50%": 84, "90%": 445}, "percent_of_heat_by_the_lowest_three_branches_in_100_nm_grains": 60, "lattice_thermal_diffusivity_mm2_per_s": 1.5, "isochoric_heat_capacity_MJ_per_m3_K": 3.56, "heat_carriers": {"median_free_path_nm": 46, "median_speed_km_per_s": 4.3, "median_lifetime_ps": 8.0, "percent_of_heat_capacity_that_carries_half_the_heat": 0.25}, "frequency_below_which_heat_is_carried_cm-1": {"50%": 74, "90%": 304}, "percent_of_heat_by_frequency_cm-1": {"0 to 100": 73, "100 to 200": 11, "200 to 300": 5, "300 to 400": 3, "400 to 500": 2, "500 to 600": 2, "over 600": 4}, "percent_of_heat_by_branch": {"1": 29, "2": 25, "3": 19, "4": 2, "5": 1, "6": 0, "7 to 144": 24}, "modes_that_carry_the_most_heat": [{"branch": 1, "at": "q = (1/5, 0, 0)", "equivalent_wavevectors": 6, "frequency_cm-1": 44, "speed_km_per_s": 4.6, "lifetime_ps": 31, "percent_of_heat": 8.0}, {"branch": 3, "at": "q = (1/5, 0, 0)", "equivalent_wavevectors": 6, "frequency_cm-1": 76, "speed_km_per_s": 7.4, "lifetime_ps": 8.0, "percent_of_heat": 5.3}, {"branch": 2, "at": "q = (1/5, 0, 0)", "equivalent_wavevectors": 6, "frequency_cm-1": 45, "speed_km_per_s": 4.9, "lifetime_ps": 16, "percent_of_heat": 4.6}, {"branch": 3, "at": "q = (0, 0, 1/3)", "equivalent_wavevectors": 2, "frequency_cm-1": 43, "speed_km_per_s": 7.9, "lifetime_ps": 33, "percent_of_heat": 4.6}, {"branch": 2, "at": "q = (0, 0, 1/3)", "equivalent_wavevectors": 2, "frequency_cm-1": 26, "speed_km_per_s": 4.7, "lifetime_ps": 77, "percent_of_heat": 3.8}, {"branch": 1, "at": "q = (0, 0, 1/3)", "equivalent_wavevectors": 2, "frequency_cm-1": 26, "speed_km_per_s": 4.7, "lifetime_ps": 77, "percent_of_heat": 3.8}, {"branch": 1, "at": "q = (0, 1/5, 1/3)", "equivalent_wavevectors": 6, "frequency_cm-1": 49, "speed_km_per_s": 4.4, "lifetime_ps": 20, "percent_of_heat": 3.8}, {"branch": 1, "at": "q = (1/5, 0, 1/3)", "equivalent_wavevectors": 6, "frequency_cm-1": 50, "speed_km_per_s": 4.4, "lifetime_ps": 19, "percent_of_heat": 3.5}], "heat_capacity_weighted_anharmonic_linewidth_percent_of_frequency": 2.3, "cubic_forces_at_classical_thermal_displacements_percent_of_harmonic": 15, "four_phonon_percent_of_heat_carrying_phonons_scattering": 8, "tunnelling_percent_of_conductivity": 21}, "structure": {"cell": {"a": 8.64, "c": 21.052}, "sites": [["Fe", "18b", 0.0382, 0.5184, 0], ["B", "6a", 0, 0, 0.1095], ["B", "18b", 0.0051, 0.501, 0.2558], ["B", "18b", 0.0997, 0.2023, 0.4773], ["O", "6a", 0, 0, 0.493], ["O", "18b", 0.0009, 0.1592, 0.6121], ["O", "18b", 0.0231, 0.2246, 0.9185], ["O", "18b", 0.0304, 0.4443, 0.6943], ["O", "18b", 0.0752, 0.3786, 0.1354], ["Cl", "6a", 0, 0, 0.2738]], "relaxed_in": "r²SCAN+U (U = 2.5 eV on Fe)", "starting_structure": "a calculated one from the Materials Cloud three-dimensional crystals database, as copied in the data set Massive Atomic Diversity"}, "ground_state": {"method": "r²SCAN+U", "program": "dft", "energy_above_hull_meV_per_atom": 0, "magnetic_order": "antiferromagnetic"}, "notes_on_the_results": {"notes": ["The conductivity would be 8% higher without four-phonon scattering, and unchanged in the relaxation-time approximation.", "Our own correction for the longest sound waves, which phono3py's mesh samples poorly, gives 13% of the conductivity.", "The grains' walls are taken to scatter every phonon. The conductivity in grains includes 1.1 W/(m K) of tunnelling, which was calculated again with the walls' scattering added to the modes' widths. The values by axis within one grain include tunnelling.", "Tunnelling isn't calculated again for the mean values without four-phonon scattering and with one isotope of each element, but is held at 1.1 W/(m K).", "By the fitted force constants, the lowest optical mode at Γ is 95 cm⁻¹, with 70% of its kinetic energy on Fe and 23% on Cl; and the lowest mode of the waves that double the cell, at q = (0, 1/2, 1), is 85 cm⁻¹, with 65% of its kinetic energy on Fe, 18% on Cl and 14% on O. A mode can be low because its atoms are heavy, so these shares needn't show which atom is held most loosely.", "A separate calculation of its harmonic spectrum, by frozen waves, found no imaginary mode at its own wavevectors.", "The remaining notes are on the crystal's structure and ground state.", "The crystal's relaxation moved far from the starting structure.", "The crystal's relaxation began in space group F-43c with 48 atoms in the primitive cell, and didn't keep that symmetry."]}, "run_times": {"this_property": ["Drawing of randomly displaced supercells: 5 s on 4 vCPUs (AMD EPYC).", "r²SCAN+U single point, 52 runs (spin-polarised): from 46 s (144 atoms, 2 k-points) to 11 min (240 atoms, 4 k-points) on 16 vCPUs, summing to 2.7 h.", "PBEsol+U single point, 3 runs (48 atoms, spin-polarised): from 14 s (3×3×3 k-mesh) to 39 s (108 k-points) on 16 vCPUs (AMD EPYC), summing to 75 s.", "PBEsol+U search for the lowest filling of the orbitals (48 atoms, 9 k-points, spin-polarised, light settings): 2.8 min on 4 vCPUs (AMD EPYC).", "PBEsol+U relaxation (48 atoms, 3×3×3 k-mesh, spin-polarised, 6 steps): 38 s on 16 vCPUs (AMD EPYC).", "PBEsol+U single point with band energies, 2 runs (48 atoms, 108 k-points, spin-polarised): 52 s (bands at 25 k-points) and 71 s (bands at 44 k-points) on 16 vCPUs (AMD EPYC).", "PBEsol+U DFPT permittivity and Born charges with their ground state (48 atoms, 3×3×3 k-mesh, spin-polarised): 11 min on 16 vCPUs (AMD EPYC).", "phono3py and FourPhonon, phonon Boltzmann transport with three-phonon scattering and randomly sampled four-phonon processes, after a fit of force constants to given forces (48 atoms, 225 three-phonon q-points): 22 min on 16 vCPUs (AMD EPYC).", "Together these used 53 vCPU-hours."]}}